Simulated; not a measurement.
{"formula": "Y2ZnO4", "space_group": "C2/m", "property": "point defect", "of": {"defect": "Zn vacancy"}, "method": {"name": "HSE06 supercell at one k-point, with the atoms held where r²SCAN left them after a search in PBEsol, and corrected for its size", "program": "VASP 6.6.1, with our DFT code for the band gap and the permittivities, and pydefect 0.10.1 for the correction", "known_error": "This sort of defect wasn't checked systematically, but donors' levels deeper than 0.1 eV were 0.3 eV from measured ones on average, and anion vacancies' 0.5 eV; it binds localised holes less deeply than our study in r²SCAN, by up to 2 eV in the widest gaps."}, "notes": ["Charges from +2 to −2 were calculated, in a supercell of 70 atoms whose images lie 9.7 Å apart. There, at one mean-value k-point, away from Γ, VASP relaxed 26 defect structures with PBEsol, and then, with r²SCAN, the best at each charge that the defect held. A relaxation stops, often at its first step in the second functional, once it is predicted to gain under 4 meV more in the first or 8 meV in the second, and that gain is counted. One that runs out of steps may have up to 50 meV left. The size correction (after Kumagai and Oba) uses a static permittivity of 11 to 25 by axis.", "VASP then ran HSE06 on six of the defect's structures and on the perfect cell, with the atoms held. Those are the states that were stable in r²SCAN or might become so, and the hybrid hasn't tested any other charge. The valence-band top is the perfect cell's highest level, moved by r²SCAN's step from its k-point to the true top, and the gap of 4.6 eV is HSE06's by our DFT code.", "Each charge's spin was chosen at a k-point that splits degenerate levels, and in PBEsol unless another came close there, so a higher one may be the true one. Only the nearest neighbours are listed, so longer bonds may be left out.", "The remaining notes are on the crystal's structure and ground state.", "The gap in r²SCAN is typically 20 to 30% too narrow, by our tests."], "caution": "Some of these results are doubtful; see the notes after them.", "values": {"host_band_gap_eV": 4.63, "stable_charges": null, "transition_levels": [{"charges": "+2/+1", "above_valence_band_eV": 0.72, "below_conduction_band_eV": 3.91}, {"charges": "+1/-2", "above_valence_band_eV": null, "below_conduction_band_eV": null}]}, "structure": {"cell": {"a": 13.357, "b": 3.541, "c": 9.724, "beta": 121.08}, "sites": [["Y", "4i", 0.1132, 0, 0.4517], ["Y", "4i", 0.3433, 0, 0.1874], ["Zn", "4i", 0.349, 0, 0.7898], ["O", "4i", 0.0809, 0, 0.6544], ["O", "4i", 0.2548, 0, 0.3677], ["O", "4i", 0.298, 0, 0.9326], ["O", "4i", 0.4546, 0, 0.7211]], "relaxed_in": "r²SCAN", "starting_structure": "a guess, made by putting other elements into another crystal's structure, and relaxing or resizing it with learned potentials"}, "ground_state": {"method": "r²SCAN", "program": "our DFT code", "energy_above_hull_meV_per_atom": 63, "magnetic_order": "none"}, "notes_on_the_results": {"notes": ["The study in r²SCAN has these doubts. The closed shell at a charge of 0 came out unstable beside a stable open one, from whose structure it wasn't started. So a lower form or spin of it may have been missed, and its energy and levels aren't settled. With the Fermi level at the conduction-band bottom, Y on Zn's site and a distant vacancy of Y together cost 1.3 eV less, so there this vacancy may turn into such a pair. By this method a hole also traps itself in the perfect crystal, by 0.57 eV, so no more than the rest of its depth binds it to the defect. The hybrid ran only on its structures, so a level beside a charge of 0 isn't settled here either.", "As the Fermi level rises through the gap, the defect's charge seems to go from +2 to +1, then −2. (+2/+1) lies 0.72 eV above the valence-band top and 3.91 eV below the conduction-band bottom. (+1/−2) isn't settled, and came out 1.48 eV above the valence-band top and 3.15 eV below the conduction-band bottom. It takes more than one electron at once (negative U), and there the charge 0 lies 0.29 eV higher and −1 lies 0.13 eV higher.", "Counting from the valence-band top, the study from r²SCAN's energies, in the same gap, has (+2/+1) at 0.85 eV; (+1/−1) unsettled at 1.25 eV; (−1/−2) at 1.67 eV. That study's energy at a charge of −1 isn't plain r²SCAN's, whose self-interaction tends to spread a carrier. The trapped hole's energy is taken from its orbital, as calculated in the same structure without that carrier. Not all of that study's levels are settled.", "At a charge of −2, its 2 nearest O (at first 1.84 Å away) move about 0.15 Å outwards. At a charge of +1, with one unpaired electron and 98% of the atoms' spin on two O, one O atom nearby moves 2.3 Å, into the empty site, and then has 1 O at 1.36 Å. At a charge of +2, with two unpaired electrons and 94% of the atoms' spin on two O, one O atom nearby moves 2.1 Å, into the empty site, and then has 1 O at 1.24 Å.", "At a charge of +2, HSE06 leaves a force of 2.7 eV/Å, net of any in the perfect cell, on an atom, so that state might gain up to some tenths of an eV by relaxing. With self-interaction taken out, the study in r²SCAN traps a hole 1.67 eV from the valence-band top, at a charge of −1. Methods can differ by half an eV or more on such a carrier, even on one structure.", "At a charge of −2 at least one starting structure didn't settle, or rearranged the whole cell, and is left out. At a charge of 0 or above, the vacancy's holes can bond the anions around it in many ways. So further starting structures brought those anions together, or moved one towards the empty site. The most promising new structures, if any, were also relaxed in r²SCAN, and count where it finds them clearly lower. A still lower one isn't ruled out.", "HSE06 often makes so wide a gap too narrow, by a few tenths of an eV or, in the widest, by over 2 eV, so levels may lie further from one edge or both than is given, and one just inside the true gap may be missed."]}, "run_times": {"this_property": ["Our DFT code, r²SCAN single point (14 atoms, 54 k-points): 9 s on 4 vCPUs (Intel Xeon).", "Our DFT code, HSE06 single point with band energies (14 atoms, 36 k-points, bands at 2 k-points): 43 s on 16 vCPUs (Intel Xeon).", "Our DFT code, r²SCAN single point with band energies (14 atoms, 108 k-points, bands at 4 k-points): 16 s on 4 vCPUs (Intel Xeon).", "Our DFT code, r²SCAN DFPT Γ-point phonons, permittivity and Born charges with their ground state (14 atoms, 54 k-points, further k-points of its own for the field's response): 34 s on 16 vCPUs (AMD EPYC).", "pydefect, finite-size charge corrections, 34 runs: 2 to 7 s each on 4 vCPUs, summing to 95 s.", "Its runs, timed or not, include those on the perfect crystal, and the semilocal search for the defect's structures."]}}